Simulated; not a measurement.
{"formula": "K3NiBrF6", "space_group": "P4/mbm", "property": "electric field gradients and quadrupole couplings", "method": {"name": "r²SCAN+U (U = 2.4 eV on Ni)", "program": "our DFT code", "known_error": "In our tests on 74 crystals, none a known magnet or with a U, 83 quadrupole couplings lay typically 10% from the measured ones, but small ones can be far off, and in four salts with nearly degenerate d orbitals Fe's Mössbauer splittings were mostly 1.6 to 3 times too large."}, "notes": ["The gradients are for atoms at rest. Vzz is the tensor's principal value of largest size. A coupling is the size of eQVzz/h, for the isotope's tabulated quadrupole moment Q (Stone, IAEA, INDC(NDS)-0833, 2021). A site's number counts its element's sites in the structure's order.", "The gradient at Ni is less sure than the known error says. In our repeats of gradients over 0.3 × 10²¹ V/m² that passed our other checks, our DFT code's and VASP's sizes differed by over a quarter at 17 of 48 sites of Ni and 12 of 44 of Ir, against 4% of all others.", "The remaining notes are on the crystal's structure and ground state.", "In a compound of low-spin Fe, Co or Ni without moments, the gap in r²SCAN+U can be too wide as well as too narrow."], "structure": {"cell": {"a": 8.212, "c": 6.013}, "sites": [["K", "2a", 0, 0, 0], ["K", "4h", 0.1558, 0.6558, 0.5], ["Ni", "2d", 0, 0.5, 0], ["Br", "2b", 0, 0, 0.5], ["F", "4g", 0.1534, 0.6534, 0], ["F", "8k", 0.3929, 0.8929, 0.2139]], "relaxed_in": "r²SCAN+U (U = 2.4 eV on Ni)", "starting_structure": "a calculated one from the Open Quantum Materials Database"}, "values": {"sites": {"K1": {"Vzz_1e21_V_per_m2": -3.07, "asymmetry": 0.0, "isotope": "39K", "quadrupole_coupling_size_MHz": 4.48, "highest_NQR_line_MHz": 2.24}, "K2": {"Vzz_1e21_V_per_m2": -1.47, "asymmetry": 0.62, "isotope": "39K", "quadrupole_coupling_size_MHz": 2.14, "highest_NQR_line_MHz": 1.14}, "Ni": {"Vzz_1e21_V_per_m2": -1.11, "asymmetry": 0.69, "isotope": "61Ni", "quadrupole_coupling_size_MHz": 4.35, "highest_NQR_line_MHz": 2.34}, "Br": {"Vzz_1e21_V_per_m2": -1.21, "asymmetry": 0.0, "Vzz_axis": "along c (towards a neighbouring K)", "isotope": "79Br", "quadrupole_coupling_size_MHz": 9.06, "highest_NQR_line_MHz": 4.53}, "F1": {"Vzz_1e21_V_per_m2": 21.4, "asymmetry": 0.0}, "F2": {"Vzz_1e21_V_per_m2": 21.7, "asymmetry": 0.0}}}, "ground_state": {"method": "r²SCAN+U", "program": "our DFT code", "energy_above_hull_meV_per_atom": 165, "magnetic_order": "none"}, "notes_on_the_results": {"notes": ["By Löwdin's projections, Br's p orbital along the axis of Vzz holds 1.93 electrons, and the two across it 1.93 each on average. These counts move charge from anions to cations, so they compare only between sites with like neighbours, and to about 0.03 electron. In our tests an imbalance of under 0.2 electron followed the gradient poorly."]}, "run_times": {"this_property": ["Our DFT code, r²SCAN+U single point with electric field gradients (22 atoms, 96 k-points): 36 s on 4 vCPUs (Intel Xeon).", "Our DFT code, r²SCAN+U single point (22 atoms, 96 k-points): 29 s on 4 vCPUs (Intel Xeon).", "Together these used 4.3 vCPU-minutes."]}}